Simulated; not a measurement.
{"formula": "Li2O", "space_group": "Fm-3m", "property": "relaxed structure and ground state", "method": {"name": "AM05", "program": "VASP 6.6.1", "in_general": "The crystal is relaxed with density functional theory in VASP, a plane-wave PAW code, using AM05, a GGA functional, with spin. DFT starts from a learned potential's guess (PET-MAD or PET-OMat) where that lies near the starting structure, and from the starting structure too where the guess goes far. A few collinear magnetic orders are tried wherever a moment survives, and the relaxation keeps the starting symmetry unless such an order lowers it. All this is at 0 K, for perfectly ordered crystals, without zero-point energy, spin–orbit coupling, a Hubbard U or long-range dispersion forces. VASP gives the energies, forces and stresses, and our own optimiser moves the atoms and the cell, with the stress corrected for the finite cutoff."}, "values": {"volume_Å3_per_atom": 8.12, "density_g_per_cm3": 2.04, "band_gap_eV": 4.92, "least_direct_gap_eV": 5.34, "magnetic_order": "none"}, "structure": {"cell": {"a": 4.603}, "sites": [["Li", "8c", 0.25, 0.25, 0.25], ["O", "4a", 0, 0, 0]], "relaxed_in": "AM05", "starting_structure": "a measured one from the Crystallography Open Database", "before_relaxation": {"space_group": "Fm-3m", "cell": {"a": 4.614}, "sites": [["Li", "8c", 0.25, 0.25, 0.25], ["O", "4a", 0, 0, 0]]}}, "measured": ["Measured at an unlisted temperature: a = 4.614 Å (David et al., Journal of the American Chemical Society, 2007; COD 4121514). The relaxed volume is 0.7% smaller."], "notes_on_the_results": {"notes": ["Relaxed Li₂O: space group Fm-3m, 3 atoms in the primitive cell, 8.12 Å³ per atom, 2.04 g/cm³", "Neighbours: Li has 4 O at 1.99 Å [LiO₄ tetrahedron]. O has 8 Li at 1.99 Å [OLi₈ cube]. The shortest Li–Li distance is 2.30 Å.", "Elemental O couldn't be calculated in AM05, so there is no formation energy.", "Magnetism: no moments survive from a start with parallel spins.", "Band gap (AM05): 4.92 eV, indirect, from Γ to X. The least direct gap is 5.34 eV, at Γ."]}, "run_times": {"this_calculation": ["VASP, AM05 single point, 2 runs (3 atoms): 7 s (9×9×9 k-mesh) and 8 s (6×6×6 k-mesh, spin-polarised, light settings) on 16 vCPUs (AMD EPYC).", "The learned potential PET-OMat, finite-difference Hessian to precondition DFT's relaxation (3 atoms): 9 s on 4 vCPUs (AMD EPYC).", "VASP, AM05 relaxation (3 atoms, 6×6×6 k-mesh, 2 steps): 8 s on 16 vCPUs (AMD EPYC).", "VASP, AM05 single point with band energies (3 atoms, 7×7×7 k-mesh, bands at 121 k-points): 10 s on 16 vCPUs (Intel Xeon).", "Together these used 9.4 vCPU-minutes."]}}